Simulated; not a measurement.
{"formula": "Ag2CuPt2O6", "space_group": "C2/m", "property": "relaxed structure and formation energy", "method": {"name": "r²SCAN", "program": "our DFT code", "known_error": "On oxides and halides in our tests, it missed measured formation enthalpies by 0.07 eV per atom and volumes by 1% on average. Its competing phases and elements may have used any of our builds. Put on one zero, their energies agreed within 0.13 meV per atom in nine of ten, but about one magnetic run in fifty ended in another state."}, "notes": ["A learned potential took the relaxation's first steps, and DFT finished it. No distortion of lower symmetry was looked for, except any that an order of spins or orbitals brings, so the crystal may be unstable against one.", "The values with spin–orbit coupling rest on a further run, with no atom moved and the spins started along c. All the others leave it out. In our tests on six compounds, our DFT code and VASP differed by 0.01 eV per atom on average in the coupling's effect on the formation energy.", "The hull is built from a list of measured and predicted phases of these elements, in the same method. Most of those were relaxed by a learned potential and then loosely by DFT, which in a few left the potential's cell as it was.", "In our tests the cohesive energies of 22 transition metals missed by 0.4 eV per atom on average, and a compound carries its elements' errors in proportion.", "A label such as O1 counts that element's sites, in the structure's order.", "The formation energy is relative to fcc Ag, fcc Cu, fcc Pt and O₂ molecules.", "Our list of phases has no other structure of this formula, so none was compared.", "r²SCAN binds monovalent Cu in oxides too weakly against divalent Cu and the metal, by about 0.1 eV for each Cu atom in our test against measurement. So it makes Cu₂O unstable against CuO and Cu, though the real one is stable.", "Its gap is called direct or indirect in the zone of the magnetic cell, which is twice as large as the crystal's primitive cell and folds its bands.", "r²SCAN can choose the wrong magnetic order, or give one to a crystal that really has none."], "caution": "Some of these results are doubtful; see the notes after them.", "structure": {"cell": {"a": 5.28, "b": 9.412, "c": 7.06, "beta": 118.54}, "sites": [["Ag", "4g", 0, 0.3208, 0], ["Cu", "2c", 0, 0, 0.5], ["Pt", "4h", 0, 0.3362, 0.5], ["O", "4i", 0.2317, 0, 0.3474], ["O", "8j", 0.2741, 0.1741, 0.6635]], "relaxed_in": "r²SCAN", "before_relaxation": {"source": "a calculated one from the Alexandria database", "space_group": "C2/m", "cell": {"a": 5.377, "b": 9.427, "c": 6.308, "beta": 111.2}, "sites": [["Ag", "4g", 0, 0.1717, 0], ["Cu", "2c", 0, 0, 0.5], ["Pt", "4h", 0, 0.3344, 0.5], ["O", "4i", 0.249, 0, 0.3328], ["O", "8j", 0.2497, 0.179, 0.6819]]}}, "values": {"formation_energy_eV_per_atom": -0.512, "energy_above_hull_meV_per_atom": 28, "cohesive_energy_eV_per_atom": 3.97, "band_gap_eV": 0.65, "gap_is_direct": false, "least_direct_gap_eV": 0.76, "density_g_per_cm3": 8.25, "volume_Å3_per_atom": 14.01, "magnetic_order": "antiferromagnetic", "kind_of_order_is_decided_in_this_method": true, "net_moment_μB_per_formula_unit": 0.0, "formation_energy_with_spin_orbit_eV_per_atom": -0.526, "band_gap_with_spin_orbit_eV": 0.67, "dimensions_of_bonding": 3, "is_polar": false, "nearest_neighbours_Å": {"Cu–O": 1.98, "Pt–O": 2.02, "Ag–O": 2.09}, "neighbours": {"Ag": "2 O at 2.09 Å (177° apart) and 2 Ag at 2.96 Å", "Cu": "6 O (2 at 1.98 and 4 at 2.12 Å) [CuO₆ octahedron, angles 79 to 101°]", "Pt": "6 O (4 at 2.02 and 2 at 2.04 Å) [PtO₆ octahedron, angles 80 to 101°]", "O1": "1 Cu at 1.98 Å and 2 Pt at 2.02 Å", "O2": "2 Pt at 2.02 and 2.04 Å, 1 Ag at 2.09 Å and 1 Cu at 2.12 Å"}, "shortest_distances_of_other_pairs_Å": {"Cu–Pt": 3.06, "Pt–Pt": 3.08, "Ag–Pt": 3.53, "Ag–Cu": 3.66}, "lowest_mixture_of_other_formulas": [{"formula": "AgPt3O6", "space_group": "Cmmm", "share_of_atoms": 0.455, "formation_energy_eV_per_atom": -0.58, "structure_is_from": "Alexandria"}, {"formula": "Ag2CuPtO4", "space_group": "P2/m", "share_of_atoms": 0.364, "formation_energy_eV_per_atom": -0.504, "structure_is_from": "our own calculations"}, {"formula": "AgCuO2", "space_group": "P6_3/mmc", "share_of_atoms": 0.182, "formation_energy_eV_per_atom": -0.511}], "energy_above_that_mixture_meV_per_atom": 28}, "notes_on_the_results": {"notes": ["The crystal's relaxation moved far from the starting structure.", "Through its 6 O, Cu shares edges with 6 Pt. Through its 6 O, Pt shares edges with 3 Cu and 3 Pt. That count leaves out Ag.", "The AgCuO₂ in the mixture lies 28 meV per atom below a measured form, which is in space group C2/m (COD 1509290).", "Without a U, the gap in r²SCAN of a compound with moments on an open d shell can be several times too narrow."]}, "run_times": {"relaxation_and_ground_state": ["The learned potential PET-MAD, first guess at the structure, which DFT may not use (11 atoms): 14 s on 4 vCPUs (AMD EPYC).", "Our DFT code, r²SCAN single point, 5 runs (11 atoms): from 9 s (120 k-points, light settings) to 16 s (144 k-points, spin-polarised, light settings) on 4 vCPUs (AMD EPYC), summing to 69 s.", "Our DFT code, r²SCAN single point, 13 runs (spin-polarised): from 7 s (11 atoms, 192 k-points, light settings) to 21 s (22 atoms, 120 k-points) on 16 vCPUs (AMD EPYC), summing to 3.1 min.", "Our DFT code, r²SCAN relaxation, 2 runs (11 atoms, spin-polarised): 9 s (120 k-points, 2 steps) and 36 s (180 k-points, 18 steps) on 16 vCPUs (AMD EPYC).", "Our DFT code, r²SCAN single point with band energies, 4 runs (22 atoms, spin-polarised): from 16 s (48 k-points, bands at 16 k-points) to 62 s (120 k-points, bands at 228 k-points) on 16 vCPUs (AMD EPYC), summing to 2.2 min.", "Our DFT code, r²SCAN+SOC single point with band energies (22 atoms, 48 k-points, bands at 16 k-points): 70 s on 16 vCPUs (AMD EPYC).", "Together these used 2.0 vCPU-hours."]}}